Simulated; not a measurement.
{"formula": "Y2RuAg", "space_group": "P4/mmm", "property": "plasma frequency and Fermi velocity", "method": {"name": "r²SCAN", "program": "The DFT code and BoltzTraP2 26.3.1", "known_error": "In our tests on 28 metals, its plasma frequencies missed the measured ones by 13% in the median and were mostly too high, most of all in the magnets Fe and FeSn, at 1.7 and 2.6 times the measured."}, "notes": ["BoltzTraP2 interpolated the bands from 228 irreducible k-points. The sums over the Fermi surface are at 300 K, without spin–orbit coupling. The plasma frequency is Drude's, unscreened. All electrons are taken to have one mean free path λ, which isn't calculated. Correlations that make electrons heavier are left out."], "caution": "The crystal's structure or ground state is in some doubt; see the notes after the results.", "structure": {"cell": {"a": 3.438, "c": 7.36}, "sites": [["Y", "2g", 0, 0, 0.2248], ["Ru", "1c", 0.5, 0.5, 0], ["Ag", "1d", 0.5, 0.5, 0.5]], "relaxed_in": "r²SCAN", "starting_structure": "a calculated one from the Open Quantum Materials Database"}, "values": {"plasma_frequency_eV": 4.79, "rms_fermi_velocity_1e5_m_per_s": 6.1, "resistivity_times_mean_free_path_1e-16_ohm_m2": 13.9, "lowest_plasma_frequency_eV": 4.22, "highest_plasma_frequency_eV": 5.77, "resistivity_times_mean_free_path_along_best_axis_1e-16_ohm_m2": 10.1, "resistivity_times_mean_free_path_along_worst_axis_1e-16_ohm_m2": 17.2}, "ground_state": {"method": "r²SCAN", "program": "dft", "energy_above_hull_meV_per_atom": 0, "magnetic_order": "none"}, "notes_on_the_results": {"notes": ["The plasma frequency is 4.22 eV in the ab plane and 5.77 along c, with a root mean square of 4.79. On their own k-mesh, these sums have 0.51 states per eV and atom at the Fermi level.", "The resistivity times λ is 17.2 × 10⁻¹⁶ Ω m² in the ab plane and 10.1 along c, with a harmonic mean of 13.9.", "The remaining notes are on the crystal's structure and ground state.", "Learned potentials relaxed some other structures of this formula and put them higher, and DFT didn't calculate them, so one may still be lower."]}, "run_times": {"this_property": ["r²SCAN single point with band energies, 3 runs (4 atoms, 486 k-points): from 8 s (bands at 93 k-points) to 14 s (bands at 320 k-points) on 4 vCPUs (AMD EPYC), summing to 32 s.", "BoltzTraP2, band interpolation and Boltzmann transport, 2 runs (4 atoms, 5 bands): 8 s (93 irreducible k-points) and 9 s (228 irreducible k-points) on 4 vCPUs (AMD EPYC).", "Together these used 3.3 vCPU-minutes."]}}